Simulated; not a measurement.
{"formula": "Ti2NbMo3", "space_group": "Imma", "property": "relaxed structure and formation energy", "method": {"name": "r²SCAN", "program": "dft", "known_error": "On alloys and other crystals with few anions or none in our tests, it missed measured formation enthalpies by 0.05 eV per atom and volumes by 1.5% on average. Its competing phases and elements may have used any of our builds. Put on one zero, their energies agreed within 0.13 meV per atom in nine of ten, but about one magnetic run in fifty ended in another state."}, "notes": ["A learned potential took the relaxation's first steps, and DFT finished it. No distortion of lower symmetry was looked for, except any that an order of spins or orbitals brings, so the crystal may be unstable against one.", "The hull is built from a list of measured and predicted phases of these elements, in the same method. Most of those were relaxed by a learned potential and then loosely by DFT, which in a few left the potential's cell as it was.", "In our tests the cohesive energies of 22 transition metals missed by 0.4 eV per atom on average, and a compound carries its elements' errors in proportion.", "The states at the Fermi level are averaged over about 0.1 eV.", "A label such as Ti1 counts that element's sites, in the structure's order.", "The formation energy is relative to ω-Ti (lower in r²SCAN than its usual form), bcc Nb and bcc Mo.", "Our list of phases has no other structure of this formula, so none was compared."], "values": {"formation_energy_eV_per_atom": -0.05, "energy_above_hull_meV_per_atom": 73, "cohesive_energy_eV_per_atom": 5.5, "band_gap_eV": 0.0, "states_at_fermi_level_per_eV_per_atom": 1.47, "unenhanced_sommerfeld_coefficient_mJ_per_K2_per_mol_of_atoms": 3.47, "density_g_per_cm3": 8.22, "volume_Å3_per_atom": 16.04, "magnetic_order": "none", "dimensions_of_bonding": 3, "is_polar": false, "nearest_neighbours_Å": {"Nb–Mo": 2.72, "Ti–Mo": 2.73}, "neighbours": {"Ti1": "8 Mo (2 at 2.75 and 6 at 2.76 Å), 4 Ti (2 at 3.14 and 2 at 3.16 Å) and 2 Nb at 3.19 Å", "Ti2": "8 Mo (2 at 2.73, 4 at 2.75 and 2 at 2.79 Å), 4 Ti (2 at 3.14 and 2 at 3.19 Å) and 2 Nb at 3.18 Å", "Nb": "8 Mo (2 at 2.72, 4 at 2.74 and 2 at 2.77 Å), 4 Ti (2 at 3.18 and 2 at 3.19 Å) and 2 Nb at 3.22 Å", "Mo1": "2 Nb at 2.72 Å, 6 Ti (4 at 2.75 and 2 at 2.76 Å) and 6 Mo (4 at 3.18 and 2 at 3.19 Å)", "Mo2": "5 Ti at 2.73 to 2.79 Å, 3 Nb (2 at 2.74 and 1 at 2.77 Å) and 6 Mo (3 at 3.16, 2 at 3.18 and 1 at 3.22 Å)"}, "lowest_mixture_of_other_formulas": [{"formula": "Ti2NbMo2", "space_group": "R-3m", "share_of_atoms": 0.536, "formation_energy_eV_per_atom": -0.107, "structure_is_from": "OQMD"}, {"formula": "TiMo2", "space_group": "I4/mmm", "share_of_atoms": 0.357, "formation_energy_eV_per_atom": -0.147, "structure_is_from": "OQMD"}, {"formula": "Nb5Mo4", "space_group": "P-3m1", "share_of_atoms": 0.107, "formation_energy_eV_per_atom": -0.125, "structure_is_by_analogy": true}], "energy_above_that_mixture_meV_per_atom": 73}, "structure": {"cell": {"a": 4.486, "b": 6.376, "c": 13.459}, "sites": [["Ti", "4e", 0, 0.25, 0.1671], ["Ti", "4e", 0, 0.25, 0.4964], ["Nb", "4e", 0, 0.25, 0.836], ["Mo", "4a", 0, 0, 0], ["Mo", "8h", 0, 0.0021, 0.6673]], "relaxed_in": "r²SCAN", "before_relaxation": {"source": "a calculated one from the Alexandria database", "space_group": "C2/c", "cell": {"a": 7.804, "b": 13.409, "c": 4.54, "beta": 124.97}, "sites": [["Ti", "4e", 0, 0.2473, 0.25], ["Ti", "4e", 0, 0.9169, 0.25], ["Nb", "4e", 0, 0.5855, 0.25], ["Mo", "4c", 0.25, 0.25, 0], ["Mo", "8f", 0.2499, 0.4167, 0.4998]]}}, "notes_on_the_results": {"notes": ["The crystal's relaxation began in space group C2/c with 12 atoms in the primitive cell, and ended within 0.03 Å of the higher symmetry of space group Imma.", "No lower state came from starting with parallel or opposed spins."]}, "run_times": {"relaxation_and_ground_state": ["The learned potential PET-MAD, first guess at the structure, which DFT may not use (12 atoms): 13 s on 4 vCPUs (AMD EPYC).", "r²SCAN single point, 3 runs (12 atoms): from 22 s (200 k-points, light settings) to 37 s (54 k-points, spin-polarised) on 4 vCPUs (Intel Xeon), summing to 85 s.", "r²SCAN single point, 17 runs (spin-polarised, light settings): from 12 s to 41 s (both of those: 12 atoms, 200 k-points) on 16 vCPUs, summing to 6.4 min.", "r²SCAN relaxation, 2 runs (12 atoms): 17 s (192 k-points, 7 steps) and 37 s (539 k-points, 5 steps) on 16 vCPUs (Intel Xeon).", "r²SCAN single point with band energies (12 atoms, 250 k-points, bands at 330 k-points): 25 s on 16 vCPUs (Intel Xeon).", "Together these used 2.2 vCPU-hours."]}}